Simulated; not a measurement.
{"formula": "La2Zn3Sn", "space_group": "Fmmm", "property": "orbital make-up of the electronic states", "method": {"name": "r²SCAN, with Löwdin's projections of the states", "program": "our DFT code", "known_error": "In our tests on 61 crystals, our DFT code and VASP agreed within 0.05 eV on a centre and 1 point on a share nine times in ten, but another choice of orbitals often changes a share by 10 to 60% of itself, and typically moves a centre by 0.1 eV, or by 0.3 for an early metal's d and 0.7 for a metal's p."}, "notes": ["Our DFT code projects the states on free atoms' orbitals, made orthogonal by Löwdin's method, and our own script averages over energy, so counts and shares are approximate.", "A shell's centre is the mean energy of the middle 80% of its filled states, over all its element's atoms, and its marks are the means around their 10% and 90% points. Its count includes its share of the bonds, so a formally empty shell has one too.", "In our tests against measurement (in arXiv:1505.05245 and arXiv:2007.11150), r²SCAN put the d states of Zn and Cd 1.6 to 3.2 eV too high.", "Energies are from the Fermi level, and states are counted down to −12 eV, or −17 for La 5d, Zn 3d, Sn 5s and Sn 5p. A shell may have gaps between its marks, so its centre is a mean and needn't be a level. Weight in a distant band can pull a mark far out, and the centre too.", "Densities of states are of both spins, and are converged to about 5%, except beside narrow peaks and in dips. Those at the Fermi level are averaged over about 0.1 eV, so beside a steep edge they take in its tail.", "The rest of the states lies in shells that aren't named, such as most elements' outer s, or in no orbital, as between the atoms. Most metals' empty p shells aren't projected on, so their neighbours' counts and shares take in part of that weight.", "The d shell of La is wide enough to take in part of the neighbours' states, so its weight in the filled states and at the Fermi level can be too high.", "The f shell of La is empty in the free atom, so its count is mixed in from other states, and its weight in the filled states and at the Fermi level depends much on the projection.", "These states are calculated without spin–orbit coupling, which would split Sn 5p."], "caution": "The crystal's structure or ground state is in some doubt; see the notes after the results.", "values": {"filled_shells": {"La 5d": {"electrons_per_atom": 2.5, "centre_eV": -1.86, "lower_mark_eV": -5.8, "upper_mark_eV": -0.2}, "La 4f": {"electrons_per_atom": 0.1, "centre_eV": -1.37, "lower_mark_eV": -4.7, "upper_mark_eV": -0.2}, "Zn 3d": {"electrons_per_atom": 9.9, "centre_eV": -7.35, "lower_mark_eV": -7.7, "upper_mark_eV": -7.0}, "Sn 5s": {"electrons_per_atom": 1.4, "centre_eV": -7.49, "lower_mark_eV": -8.5, "upper_mark_eV": -3.8}, "Sn 5p": {"electrons_per_atom": 3.4, "centre_eV": -2.11, "lower_mark_eV": -4.8, "upper_mark_eV": -0.9}}, "states_at_the_fermi_level_per_eV_per_atom": 0.55, "mean_states_per_eV_per_atom_in_ranges_from_the_fermi_level": {"−1.5 to 0 eV": 0.62, "−0.3 to 0 eV": 0.55, "0 to 0.3 eV": 0.73, "0 to 1.5 eV": 0.56}, "shares_at_the_fermi_level_percent": {"La 5d": 65, "La 4f": 5, "Sn 5p": 3, "Zn 3d": 1, "the rest": 26}, "states_at_the_fermi_level_per_eV_per_atom_of_its_element": {"La 5d": 1.07, "La 4f": 0.083, "Zn 3d": 0.009, "Sn 5s": 0.01, "Sn 5p": 0.11}}, "structure": {"cell": {"a": 8.091, "b": 9.212, "c": 15.891}, "sites": [["La", "8f", 0.25, 0.25, 0.25], ["La", "8g", 0.2422, 0, 0], ["Zn", "8i", 0, 0, 0.1619], ["Zn", "16m", 0, 0.2442, 0.08], ["Sn", "8i", 0, 0, 0.3344]], "relaxed_in": "r²SCAN", "starting_structure": "a calculated one from the Alexandria database"}, "ground_state": {"method": "r²SCAN", "program": "our DFT code", "energy_above_hull_meV_per_atom": 30, "magnetic_order": "ferromagnetic"}, "notes_on_the_results": {"notes": ["Within 1.5 eV of the Fermi level the density of states, per eV and atom and averaged over about 0.1 eV, is highest (0.92) at the upper end of that range. Within 1.5 eV of the Fermi level it is lowest (0.30) at +1.20 eV.", "The remaining notes are on the crystal's structure and ground state.", "DFT often gives a metal weak moments that the real one lacks, so this one's may not be real."]}, "run_times": {"this_property": ["Our DFT code, r²SCAN single point with density of states (12 atoms, 6×6×6 k-mesh, 12×12×12 k-mesh for the density of states, spin-polarised): 1.8 min on 16 vCPUs (AMD EPYC)."]}}